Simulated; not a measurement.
{"material": "amorphous Si₇₁Ba₂₉ oxide", "nominal_atomic_percent": {"Ba": 10.7, "O": 63.1, "Si": 26.2}, "how_its_cells_were_made": "The learned potential PET-MAD-S 1.6 cooled 6 melts of about 99 atoms (starting temperature 3900 to 4400 K) at 86 to 97 K/ps, with its pressure corrected to DFT's, to 45% of their starting temperature, and then to 300 K in a few ps. VASP, in r²SCAN+rVV10 without spin, then relaxed each glass's atoms and volume at 0 K. Springs kept the hot anions from pairing. So fast a quench leaves more disorder than a real glass has, and the composition may really crystallise or unmix.", "cell": "Number 1 of 6. One cell's values scatter about the glass's.", "atoms_in_the_cell": {"Ba": 11, "O": 63, "Si": 26}, "structure": {"method": "A learned potential's quench, last relaxed in r²SCAN+rVV10 by our DFT code.", "cubic_cell_side_angstrom": 11.619, "positions_angstrom": {"Ba": [[8.38, 10.97, 5.53], [0.16, 6.8, 9.52], [5.31, 5.24, 1.85], [0.54, 10.55, 9.23], [2.73, 1.03, 5.26], [3.39, 4.39, 9.53], [7.9, 2.34, 0.19], [9.82, 3.11, 8.41], [10.89, 2.46, 3.47], [3.1, 2.35, 1.57], [5.78, 5.98, 5.67]], "O": [[11.05, 11.11, 11.59], [6.28, 2.69, 2.24], [2.44, 0.28, 7.73], [5.38, 7.7, 3.7], [7.62, 0.55, 3.34], [11.37, 9.73, 5.43], [5.39, 8.05, 8.09], [10.25, 8.96, 10.38], [0.7, 4.23, 9.73], [5.52, 4.92, 8.13], [0.79, 9.7, 2.93], [3.52, 11.11, 10.05], [2.13, 6.3, 0.14], [2.76, 8.43, 1.6], [9.95, 7.92, 2.22], [5.54, 2.3, 8.12], [6.44, 7.88, 1.21], [7.56, 9.54, 8.49], [6.78, 7.67, 10.24], [10.04, 5.57, 7.82], [1.04, 7.69, 6.48], [2.07, 5.74, 5.04], [9.0, 1.72, 6.03], [8.65, 3.7, 4.5], [2.93, 6.88, 8.85], [8.87, 9.9, 1.01], [9.99, 10.36, 3.39], [4.11, 3.86, 0.1], [3.63, 7.45, 6.39], [11.19, 7.31, 4.43], [7.49, 3.4, 9.44], [0.41, 6.45, 2.04], [5.07, 11.36, 7.95], [7.76, 7.05, 7.77], [4.35, 0.0, 0.91], [2.54, 5.05, 2.49], [10.03, 3.84, 11.0], [6.48, 2.21, 4.96], [0.23, 1.91, 10.94], [10.03, 1.56, 1.28], [10.02, 7.97, 6.76], [7.44, 3.73, 6.84], [9.96, 5.41, 3.23], [1.81, 3.2, 4.22], [8.68, 11.11, 10.42], [7.52, 0.5, 8.33], [3.19, 9.44, 8.05], [5.73, 10.01, 2.4], [4.92, 0.77, 3.39], [5.76, 0.74, 10.33], [4.3, 7.65, 11.31], [4.25, 4.38, 4.28], [7.28, 5.69, 3.37], [0.76, 4.1, 0.79], [1.76, 8.71, 10.72], [0.35, 0.35, 4.44], [3.23, 10.53, 3.14], [9.83, 10.96, 7.98], [8.67, 6.12, 5.52], [2.42, 8.25, 4.24], [7.81, 8.92, 3.29], [0.95, 0.98, 1.69], [5.68, 9.86, 11.1]], "Si": [[8.58, 5.28, 4.11], [11.38, 0.97, 0.65], [2.3, 7.26, 5.5], [4.6, 11.09, 2.46], [8.5, 10.86, 8.82], [7.88, 2.76, 5.6], [2.68, 4.54, 4.09], [5.8, 8.27, 11.39], [3.54, 10.98, 8.39], [9.15, 9.3, 2.46], [6.3, 8.52, 2.74], [6.5, 3.69, 8.23], [2.7, 7.88, 0.04], [4.82, 11.21, 11.02], [11.51, 10.54, 4.0], [10.78, 6.79, 2.96], [6.89, 8.07, 8.67], [5.99, 0.87, 8.69], [9.14, 6.58, 7.02], [11.59, 3.56, 11.0], [2.31, 9.18, 2.93], [3.75, 7.89, 7.99], [6.44, 1.61, 3.4], [11.27, 8.17, 5.78], [9.74, 10.15, 11.27], [1.47, 5.45, 1.34]]}}, "density": {"method": "The volume that VASP's r²SCAN+rVV10 gave after the learned potential's quench.", "known_error": "It was 4% from the measured density (root mean square) in 45 oxide glasses and dense films.", "g_per_cm3": 3.44}, "thermal_conductivity": {"method": "Calculated by the harmonic theory of Allen and Feldman, in r²SCAN+rVV10 without spin, by our plane-wave PAW DFT code. That relaxed the cell's atoms again at its volume, to 0.003 eV/Å, and found its force constants by perturbation theory, at 500 eV and Γ. They were interpolated to 4×4×4 wavevectors, with the long-ranged forces of the Born charges. A mode's diffusivity sums its couplings to the others by the heat flux, and we gave that sum's delta function a Gaussian's standard deviation of 1.3 meV, which is four spacings of the lower half of the modes. The modes have Bose–Einstein statistics, and the structure is frozen at every temperature. Anharmonicity, the long free paths of sound waves, any electrons' heat and a film's interfaces are left out.", "known_error": "It usually reads low, and it failed its check on films. For about 55 bulk oxide glasses at room temperature, it gave a median 0.8 of the measured value, and 0.65 to 1.1 for eight in ten. About a quarter of those were measured as diffusivities, which we multiplied by our own heat capacities. For 19 oxide and nitride films the median was 0.8 too, but that range was 0.5 to 1.6, and it predicted the changes between one laboratory's films no better than assuming none. In–Zn and In–Ga–Zn oxides read 0.45 to 0.75, and no oxide of Hf or Zr could be checked. Other temperatures are nearly unchecked, and the cold values can be much lower still, as Si₃N₄'s was at 100 K.", "at_300_k_w_per_m_k": 0.585, "along_x_y_and_z_at_300_k_w_per_m_k": [0.649, 0.511, 0.593], "by_temperature_w_per_m_k": {"100 K": 0.316, "150 K": 0.419, "200 K": 0.492, "250 K": 0.545, "300 K": 0.585, "400 K": 0.64, "500 K": 0.674, "600 K": 0.697}}, "dielectric_response": {"method": "Perturbation theory in r²SCAN+rVV10 by our DFT code, on a shifted 2×2×2 mesh, with the ions' part from the harmonic modes at Γ. One soft mode can dominate that part in a cell.", "known_error": "These weren't themselves checked against measurements. In 356 oxide cells both constants were a median 2% above those of a method in VASP, whose static constant erred by about 25% against measured oxides. That one was 1.6 to 1.8 times too high for five of nine films with much La or Zr, and only 0.4 to 0.6 of the four highest measured constants, those of Nb₂O₅, SrTa₂O₆, LaLuO₃ and a bismuth borate.", "electronic_dielectric_constant": 2.56, "static_dielectric_constant": 7.46, "mean_born_charges_e": {"Ba": 2.59, "O": -1.76, "Si": 3.17}}, "run_times": ["r²SCAN+rVV10 relaxation, perturbation theory with a field and Allen–Feldman sums in our DFT code (100 atoms): 509 s on 16 vCPUs (AMD EPYC)."]}